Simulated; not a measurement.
{"formula": "Zr15VO32", "space_group": "P1", "property": "surface energy and band edges", "of": {"face": "(0 3 -2)", "terminations": ["Zr8O16, with V at 1.28 Å beneath it as cut", "Zr4O12, with Zr3O4 at 0.23 Å beneath it as cut"]}, "method": {"name": "r²SCAN+U (U = 1 eV on V) on a slab", "program": "dft"}, "notes": ["The cut breaks 16.4 Zr–O (2.02 to 2.30 Å) and 1.1 V–O (2.09 to 2.29 Å) bonds per nm², for the two new faces together.", "The slab's two sides differ, so its energy and stress are their means, and any pair of numbers is in the order of the terminations.", "With a U, the d or f electrons at a face may have several states, and no other was sought.", "The slab is bare and stoichiometric. A learned potential (PET-OMat) chose its cut.", "The remaining notes are on the crystal's structure and ground state.", "r²SCAN+U can choose the wrong magnetic order, or give one to a crystal that really has none.", "A U can give moments to a compound with one d electron that really has none, as it does the metal SrVO₃, and VO₂, whose ions really pair."], "caution": "Some of these results are doubtful; see the notes after them.", "values": {"mean_surface_energy_J_per_m2": null, "ionisation_energy_eV": null, "electron_affinity_eV": null}, "structure": {"cell": {"a": 5.176, "b": 10.287, "c": 10.709, "alpha": 98.96, "beta": 90.37, "gamma": 90.63}, "sites": [["Zr", "1a", 0, 0, 0], ["Zr", "1a", 0.0085, 0.0003, 0.5019], ["Zr", "1a", -0.002, 0.5074, 0.0067], ["Zr", "1a", 0.4194, 0.997, 0.7527], ["Zr", "1a", 0.4226, 0.5014, 0.254], ["Zr", "1a", 0.4222, 0.0012, 0.2502], ["Zr", "1a", 0.4922, 0.7256, 0.0388], ["Zr", "1a", 0.5141, 0.223, 0.5391], ["Zr", "1a", 0.5067, 0.7232, 0.5465], ["Zr", "1a", 0.5066, 0.2296, 0.0397], ["Zr", "1a", 0.914, 0.7165, 0.7937], ["Zr", "1a", 0.9181, 0.7271, 0.2932], ["Zr", "1a", 0.9265, 0.225, 0.7896], ["Zr", "1a", 0.9265, 0.2259, 0.2897], ["Zr", "1a", 1.0089, 0.5026, 0.5065], ["V", "1a", 0.4219, 0.4804, 0.7384], ["O", "1a", 0.1376, 0.8944, 0.8248], ["O", "1a", 0.1421, 0.8961, 0.3256], ["O", "1a", 0.1501, 0.3947, 0.3271], ["O", "1a", 0.1781, 0.4075, 0.8179], ["O", "1a", 0.2149, 0.14, 0.6591], ["O", "1a", 0.2068, 0.6373, 0.1666], ["O", "1a", 0.2091, 0.1404, 0.1577], ["O", "1a", 0.22, 0.6283, 0.6684], ["O", "1a", 0.1743, 0.6532, 0.9271], ["O", "1a", 0.2181, 0.1406, 0.9074], ["O", "1a", 0.2177, 0.6392, 0.4149], ["O", "1a", 0.2247, 0.1386, 0.4082], ["O", "1a", 0.2849, 0.3978, 0.0721], ["O", "1a", 0.284, 0.8942, 0.5755], ["O", "1a", 0.2768, 0.897, 0.0758], ["O", "1a", 0.304, 0.3962, 0.5751], ["O", "1a", 0.6594, 0.3396, 0.7161], ["O", "1a", 0.6399, 0.8323, 0.2186], ["O", "1a", 0.6502, 0.3342, 0.2162], ["O", "1a", 0.6449, 0.8319, 0.7193], ["O", "1a", 0.6702, 0.5839, 0.879], ["O", "1a", 0.7074, 0.0919, 0.882], ["O", "1a", 0.7087, 0.5877, 0.3862], ["O", "1a", 0.712, 0.0883, 0.3835], ["O", "1a", 0.7261, 0.092, 0.6354], ["O", "1a", 0.7248, 0.5863, 0.6343], ["O", "1a", 0.7179, 0.0906, 0.1324], ["O", "1a", 0.7175, 0.5912, 0.1341], ["O", "1a", 0.7821, 0.8321, 0.4701], ["O", "1a", 0.7671, 0.8337, 0.9665], ["O", "1a", 0.7946, 0.3299, 0.4688], ["O", "1a", 0.7941, 0.3325, 0.9624]], "relaxed_in": "r²SCAN+U (U = 1 eV on V)", "starting_structure": "a calculated one from the Materials Project", "slab": {"atoms": 288, "thickness_A": 18.5, "surface_cell": {"a": 5.18, "b": 35.35, "gamma": 89.3}}}, "ground_state": {"method": "r²SCAN+U", "program": "dft", "energy_above_hull_meV_per_atom": 17, "magnetic_order": "ferromagnetic", "kind_of_order_is_decided_in_this_method": false}, "notes_on_the_results": {"notes": ["As cut, the slab has an electric field inside, from a polar cut or from charge that passes between its sides, and it wasn't relaxed. Another termination of this face needn't have one. Such a field tilts a slab's levels, and makes its energy depend on its thickness. So its figures are unreliable, and none is given as a value.", "The remaining notes are on the crystal's structure and ground state.", "The magnetic order is undecided, since the lowest states are too close to rank with confidence."], "on_the_method": {"known_error": "None applies, since it gives no value."}}, "run_times": {"this_property": ["The learned potential PET-OMat, first guess at the structure, which DFT may not use (48 atoms): 23 s on 4 vCPUs (AMD EPYC).", "The learned potential PET-OMat, screening and relaxations of candidate slabs, 12 runs: from 8 s (at most 96 atoms) to 13 min (at most 200 atoms, 15 faces) on 16 vCPUs, summing to 43 min.", "r²SCAN+U single point, 14 runs (spin-polarised): from 36 s (48 atoms, 28 k-points) to 43 min (288 atoms, 4 k-points, cell with vacuum) on 16 vCPUs, summing to 3.0 h.", "r²SCAN+U single point, 5 runs (spin-polarised): from 5.2 min (48 atoms, 432 k-points) to 2.1 h (288 atoms, 22 k-points, cell with vacuum) on 32 vCPUs, summing to 4.0 h.", "r²SCAN+U single point, unfinished (288 atoms, 16 k-points, spin-polarised, cell with vacuum): 32 min on 32 vCPUs (AMD EPYC).", "r²SCAN+U single point with band energies (48 atoms, 12 k-points, bands at 1 k-point, spin-polarised): 18 s on 16 vCPUs (AMD EPYC).", "HSE06 single point with band energies (48 atoms, 12 k-points, bands at 3 k-points, spin-polarised): 4.2 min on 32 vCPUs (Intel Xeon).", "Together these used 205 vCPU-hours.", "These runs were for 8 cuts of its faces together."]}}